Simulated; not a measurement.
{"formula": "La3NiC4", "space_group": "C2/m", "property": "orbital make-up of the electronic states", "method": {"name": "r²SCAN, with Löwdin's projections of the states", "program": "our DFT code", "known_error": "In our tests on 61 crystals, our DFT code and VASP agreed within 0.05 eV on a centre and 1 point on a share nine times in ten, but another choice of orbitals often changes a share by 10 to 60% of itself, and typically moves a centre by 0.1 eV, or by 0.3 for an early metal's d and 0.7 for a metal's p."}, "notes": ["Our DFT code projects the states on free atoms' orbitals, made orthogonal by Löwdin's method, and our own script averages over energy, so counts and shares are approximate.", "A shell's centre is the mean energy of the middle 80% of its filled states, over all its element's atoms, and its marks are the means around their 10% and 90% points. Its count includes its share of the bonds, so a formally empty shell has one too.", "Energies are from the Fermi level, and states are counted down to −12 eV, or −17 for La 5d and C 2p. A shell may have gaps between its marks, so its centre is a mean and needn't be a level. Weight in a distant band can pull a mark far out, and the centre too.", "Densities of states are of both spins, and are converged to about 5%, except beside narrow peaks and in dips. Those at the Fermi level are averaged over about 0.1 eV, so beside a steep edge they take in its tail.", "The rest of the states lies in shells that aren't named, such as most elements' outer s, or in no orbital, as between the atoms. Most metals' empty p shells aren't projected on, so their neighbours' counts and shares take in part of that weight.", "The d shell of La is wide enough to take in part of the neighbours' states, so its weight in the filled states and at the Fermi level can be too high.", "The f shell of La is empty in the free atom, so its count is mixed in from other states, and its weight in the filled states and at the Fermi level depends much on the projection."], "values": {"filled_shells": {"La 5d": {"electrons_per_atom": 2.0, "centre_eV": -2.75, "lower_mark_eV": -7.2, "upper_mark_eV": -0.4}, "La 4f": {"electrons_per_atom": 0.2, "centre_eV": -2.36, "lower_mark_eV": -5.9, "upper_mark_eV": -0.2}, "Ni 3d": {"electrons_per_atom": 8.7, "centre_eV": -3.01, "lower_mark_eV": -5.2, "upper_mark_eV": -2.3}, "C 2p": {"electrons_per_atom": 3.1, "centre_eV": -5.03, "lower_mark_eV": -9.9, "upper_mark_eV": -2.1}}, "states_at_the_fermi_level_per_eV_per_atom": 0.54, "mean_states_per_eV_per_atom_in_ranges_from_the_fermi_level": {"−1.5 to 0 eV": 0.37, "−0.3 to 0 eV": 0.35, "0 to 0.3 eV": 0.66, "0 to 1.5 eV": 0.77}, "shares_at_the_fermi_level_percent": {"La 5d": 52, "C 2p": 19, "La 4f": 11, "Ni 3d": 9, "the rest": 9}, "states_at_the_fermi_level_per_eV_per_atom_of_its_element": {"La 5d": 0.75, "La 4f": 0.16, "Ni 3d": 0.37, "C 2p": 0.21}}, "structure": {"cell": {"a": 16.41, "b": 3.868, "c": 4.416, "beta": 99.54}, "sites": [["La", "2a", 0, 0, 0], ["La", "4i", 0.1759, 0, 0.7111], ["Ni", "2d", 0, 0.5, 0.5], ["C", "4i", 0.337, 0, 0.7785], ["C", "4i", 0.406, 0, 0.6575]], "relaxed_in": "r²SCAN", "starting_structure": "a calculated one from the Open Quantum Materials Database"}, "ground_state": {"method": "r²SCAN", "program": "our DFT code", "energy_above_hull_meV_per_atom": 6, "magnetic_order": "none"}, "notes_on_the_results": {"notes": ["Within 1.5 eV of the Fermi level the density of states, per eV and atom and averaged over about 0.1 eV, is highest (1.32) at the upper end of that range. Within 1.5 eV of the Fermi level it is lowest (0.20) at the lower end of that range.", "The remaining notes are on the crystal's structure and ground state.", "The crystal's relaxation began in space group P-1 with 8 atoms in the primitive cell, and ended within 0.03 Å of the higher symmetry of space group C2/m."]}, "run_times": {"this_property": ["Our DFT code, r²SCAN single point with density of states (8 atoms, 400 k-points, 2,160-point k-mesh for the density of states): 45 s on 16 vCPUs (AMD EPYC)."]}}